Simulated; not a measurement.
{"formula": "AgCl", "space_group": "Fm-3m", "property": "Bader charges", "method": {"name": "r²SCAN, with Bader's analysis of the density", "program": "our DFT code", "known_error": "In our tests on over 100 crystals, our DFT code's and VASP's mean charges of an element differed by 0.01 e in the median, and by about 0.3 e at most, in perchlorates, where our DFT code's match a calculation with all the electrons."}, "notes": ["A Bader charge is not an oxidation state: in a salt it's usually smaller, and in an alloy it also counts how the atoms share the space.", "Our own script averages the atoms' charges, and gives any maximum of the density on a bond between two like atoms of a non-metal or metalloid to those atoms.", "The remaining notes are on the crystal's structure and ground state.", "r²SCAN puts Cu's and Ag's filled d levels too high, so such a compound's gap is typically 1 to 2 eV too narrow, and can close."], "caution": "The crystal's structure or ground state is in some doubt; see the notes after the results.", "values": {"mean_charges_e": {"Ag": 0.62, "Cl": -0.62}, "mean_basin_volumes_Å3": {"Ag": 19.2, "Cl": 23.5}}, "structure": {"cell": {"a": 5.546}, "sites": [["Ag", "4a", 0, 0, 0], ["Cl", "4b", 0.5, 0.5, 0.5]], "relaxed_in": "r²SCAN", "starting_structure": "a measured one from the Crystallography Open Database"}, "ground_state": {"method": "r²SCAN", "program": "our DFT code", "energy_above_hull_meV_per_atom": 0, "magnetic_order": "none"}, "notes_on_the_results": {"notes": ["The remaining notes are on the crystal's structure and ground state.", "Only estimates put some other structures of this formula higher, so one may still be lower. They rest partly on a stored DFT result in VASP's r²SCAN+rVV10, shifted by a fit to the scale of our DFT code's r²SCAN, and partly on structures that a learned potential relaxed, and DFT didn't."]}, "run_times": {"this_property": ["Our DFT code, r²SCAN single point with Bader charges (2 atoms, 1,024 k-points): 2 s on 4 vCPUs (AMD EPYC)."]}}